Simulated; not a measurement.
{"subject": "Segregation of Cl in place of Ni to the Σ5 (210)[001] symmetric tilt boundary of NiSi2 (fluorite)", "series": ["Guests in place of Ni at the Σ5 (210)[001] symmetric tilt boundary of NiSi2 (fluorite), in which the guest changes", "Cl in place of Ni at the grain boundaries of NiSi2 (fluorite), in which the boundary changes"], "method": "Plane-wave PAW r²SCAN, at a cutoff of 480 eV, with no spin–orbit coupling, zero-point energy or entropy. The periodic cell has 252 sites and one guest for every 1.30 nm² of the boundary, 10.8 Å from its images. Its size is fixed, and its second boundary, whose atoms are held, is 12.9 Å away. The learned potential PET-MAD proposed forms at the boundary from 66 starts. r²SCAN relaxed 7 of those forms, mostly the likeliest to be lowest. The perfect crystal, in a cell of 96 sites, was searched likewise. Throughout, the perfect crystal included, the guest replaces one Ni atom. It may prefer another sort of site, which isn't compared here. A guest beside a vacancy wasn't tried, and a large one may lie lower there. Relaxations ran to 0.015 eV/Å, looser than the program's default, on 3 k-points with a Gaussian smearing of 0.25 eV. Each energy is a single point on 19 k-points, at a smearing of 0.15 eV, with a search for lower electronic states, extrapolated to no smearing. In those the program solves a few k-points and interpolates to the rest, which isn't its default, and the search's trials take a coarser mesh. The other cells' meshes are about as dense. The other methods are such single points on r²SCAN's lowest structures, scaled to their own volume of NiSi2: PBEsol (390 eV, lengths × 1.0007) and RPBE (390 eV, lengths × 1.0174). Neighbours are an element's atoms up to 1.25 times as far as its nearest. A Bader charge is left out where the program warned that the basins are ill-defined. A segregation energy is a form's energy less that of the guest's lowest form in the perfect crystal, so a negative one means that the boundary binds it. Whether the guest would dissolve or precipitate isn't tested.", "known_errors": "In our tests on 6 cases in conducting compounds, twice the area moved the lowest segregation energy by 0.03 eV on average (3% of the mean size, and at most 0.05 eV), and the change in the work of separation by 0.02 eV on average (2% of the mean size, and at most 0.03 eV). Harder searches on other potentials found a form over 0.05 eV lower, in the bulk or at the boundary, in 1 of 20 random cases, and on the faces in 1 of 20. The wider cells were of NiAl, RuAl and TiN, the searches were in those, ZrN and TaN, and neither had a silicide or an antisite. ", "lab_check": "Too few measurements could be compared to pass or fail our segregation energies in conducting compounds. Against the only one, a loosely measured free energy in NiAl, r²SCAN bound the guest too strongly, by 438% of the measured size.", "clean_boundary": {"method": "r²SCAN", "crystal": "fluorite", "sigma": 5, "disorientation_deg": 36.87, "energy_J_m2": 0.953, "excess_volume_A": 0.22, "roomiest_hole_radius_A": 2.45, "roomiest_hole_radius_in_the_bulk_A": 2.33, "repeat_in_coincidence_cells": 2, "found_by": "A search of 6,243 trials on interatomic potentials, ranked by the learned PET-MAD, varied the grains' slide, the boundary's number of atoms and its repeat, at the crystal's composition. r²SCAN relaxed the lowest candidates, and this is the lowest of those that ended soundly, or the simplest that ties with it. Another form lies within 3% of its energy."}, "in_the_perfect_crystal": [{"form": "in place of Ni", "r²SCAN": {"site_without_the_guest": {"neighbours": "8 Si at a mean 2.33 Å", "Voronoi_volume_A3": 11.0}, "guest_off_that_site_A": 1.21, "guest_to_neighbours_A": {"Si": [2.15, 2.15, 2.44, 2.44]}, "guest_Voronoi_volume_A3": 15.1, "largest_move_of_the_host_A": 0.54, "guest_Bader_charge_e": -1.11}}], "at_the_boundary": [{"form": "off its site, on the plane, with one Ni site (the roomiest) left empty 2.0 Å away", "such_places_per_nm2": 1.54, "r²SCAN": {"site_without_the_guest": {"neighbours": "9 Si at a mean 2.49 Å", "Voronoi_volume_A3": 12.9}, "guest_off_that_site_A": 2.01, "guest_to_neighbours_A": {"Si": [2.07]}, "guest_Voronoi_volume_A3": 19.5, "largest_move_of_the_host_A": 1.46, "guest_Bader_charge_e": -0.86, "segregation_energy_eV": -3.58}}, {"form": "in place of Ni, 1.9 Å from the plane", "such_places_per_nm2": 1.54, "r²SCAN": {"site_without_the_guest": {"neighbours": "7 Si at a mean 2.29 Å", "Voronoi_volume_A3": 11.6}, "guest_off_that_site_A": 0.98, "guest_to_neighbours_A": {"Si": [2.19, 2.21]}, "guest_Voronoi_volume_A3": 18.3, "largest_move_of_the_host_A": 1.49, "segregation_energy_eV": -3.36}}, {"form": "off its site, on the plane, with one Ni site left empty 1.9 Å away", "such_places_per_nm2": 1.54, "r²SCAN": {"site_without_the_guest": {"neighbours": "8 Si at a mean 2.45 Å and 1 Ni at a mean 2.59 Å", "Voronoi_volume_A3": 12.6}, "guest_off_that_site_A": 1.94, "guest_to_neighbours_A": {"Si": [2.09]}, "guest_Voronoi_volume_A3": 19.1, "largest_move_of_the_host_A": 1.71, "guest_Bader_charge_e": -0.85, "segregation_energy_eV": -3.09}}, {"form": "in place of Ni, 1.9 Å from the plane", "such_places_per_nm2": 1.54, "r²SCAN": {"site_without_the_guest": {"neighbours": "7 Si at a mean 2.29 Å", "Voronoi_volume_A3": 11.7}, "guest_off_that_site_A": 1.06, "guest_to_neighbours_A": {"Si": [2.19, 2.2]}, "guest_Voronoi_volume_A3": 17.6, "largest_move_of_the_host_A": 1.24, "guest_Bader_charge_e": -0.92, "segregation_energy_eV": -2.63}}, {"form": "off its site, 0.6 Å from the plane, with one Ni site left empty 2.1 Å away", "such_places_per_nm2": 1.54, "r²SCAN": {"site_without_the_guest": {"neighbours": "7 Si at a mean 2.30 Å", "Voronoi_volume_A3": 11.6}, "guest_off_that_site_A": 2.07, "guest_to_neighbours_A": {"Si": [2.27, 2.32, 2.58], "Ni": [2.9, 3.45, 3.56]}, "guest_Voronoi_volume_A3": 18.3, "largest_move_of_the_host_A": 1.64, "guest_Bader_charge_e": -0.84, "segregation_energy_eV": -2.46}}, {"form": "off its site, 1.3 Å from the plane, with one Ni site left empty 2.1 Å away", "such_places_per_nm2": 1.54, "r²SCAN": {"site_without_the_guest": {"neighbours": "8 Si at a mean 2.35 Å", "Voronoi_volume_A3": 11.4}, "guest_off_that_site_A": 2.15, "guest_to_neighbours_A": {"Si": [2.14], "Ni": [2.36]}, "guest_Voronoi_volume_A3": 19.6, "largest_move_of_the_host_A": 2.39, "guest_Bader_charge_e": -0.8, "segregation_energy_eV": -2.45}}], "lowest_form": {"segregation_energy_eV": {"r²SCAN": -3.58, "PBEsol": -3.14, "RPBE": -3.15}, "agreement": "The methods agree on the sign. In r²SCAN, PBEsol and RPBE the boundary binds the guest. They span 0.44 eV, or 12% of the largest."}, "cohesion": {"method": "The cell is parted at the weakest cut that was found for the clean boundary (others may be as weak) by 13 Å of vacuum, with a dipole correction, and relaxed. The change in the work of separation is the guest's energy on the faces less that in its lowest form at the boundary (Rice and Wang's measure), so a positive one strengthens it and a negative one embrittles it. This is ideal brittle parting, with no plasticity, and it matters only as far as the guest gathers there. r²SCAN relaxed 8 of the potential's forms on the faces.", "lab_check": "Too few measurements could be compared to pass or fail our changes to cohesion in conducting compounds. r²SCAN had the right sign for 0 of 2 guests that mechanical tests find to strengthen NiAl's boundaries, or for 2 of 2 with the guest left where the cut finds it. No other compound was checked.", "doubts": ["Some of these results are doubtful; see the notes after them."], "with_the_guest_in_its_lowest_form_on_or_just_under_either_face": {"form": "0.8 Å beyond the outermost plane of a face that ends in Si, with one Ni site left empty 2.2 Å away", "r²SCAN": {"site_without_the_guest": {"neighbours": "6 Si at a mean 2.33 Å"}, "guest_off_that_site_A": 2.24, "guest_to_neighbours_A": {"Si": [2.1]}, "largest_move_of_the_host_A": 1.36, "guest_Bader_charge_e": -0.77, "change_in_work_function_eV": 0.15, "segregation_energy_eV": -6.79}, "change_in_work_of_separation_eV_per_guest": {"r²SCAN": -3.22, "PBEsol": -2.88, "RPBE": -3.0}, "at_this_coverage": {"r²SCAN": {"J_m2": -0.4, "percent_of_the_clean_work": -18.7}}, "agreement": "The methods agree on the sign. In r²SCAN, PBEsol and RPBE it lowers the work of this parting, which may not be the easiest. They span 0.34 eV, or 11% of the largest."}, "with_the_guest_left_where_that_cut_finds_it": {"form": "0.9 Å beyond the outermost plane of a face that ends in Si, with one Ni site left empty 2.3 Å away", "r²SCAN": {"site_without_the_guest": {"neighbours": "6 Si at a mean 2.33 Å"}, "guest_off_that_site_A": 2.3, "guest_to_neighbours_A": {"Si": [2.1]}, "largest_move_of_the_host_A": 1.79, "guest_Bader_charge_e": -0.78, "change_in_work_function_eV": 0.12, "segregation_energy_eV": -6.4}, "change_in_work_of_separation_eV_per_guest": {"r²SCAN": -2.82, "PBEsol": -2.5, "RPBE": -2.67}, "at_this_coverage": {"r²SCAN": {"J_m2": -0.35, "percent_of_the_clean_work": -16.3}}, "agreement": "The methods agree on the sign. In r²SCAN, PBEsol and RPBE it lowers the work of this parting, which may not be the easiest. They span 0.32 eV, or 11% of the largest."}, "notes_on_the_results": {"doubts": ["A form on the faces that relaxed about 0.5 eV lower isn't counted, since in it the guest and another defect lie apart.", "A form that counts on the faces moves three or more of the host's atoms by over 0.6 Å in this narrow cell, so its energy may depend on the coverage. "]}}, "structure": {"about": "The lowest form at the boundary, relaxed in r²SCAN, in Å, from the guest outwards. The boundary is normal to z.", "cell": [[10.772, 0.0, 0.0], [5.386, 12.044, 0.0], [0.0, 0.0, 25.739]], "atoms": "Cl 0.00 0.00 0.00; Si 0.70 -0.56 1.87; Si 0.23 1.50 -2.18; Si -2.56 -0.83 -0.91; Ni -1.22 -0.27 -2.70; Si 2.77 -0.82 -0.96; Si 0.36 3.04 0.30; Si 0.12 -3.11 0.26; Si 0.23 1.62 2.71; Si -2.80 -0.75 1.54; Ni -1.19 -0.24 3.21; Si -2.50 1.50 -1.93; Ni 1.62 -2.78 -1.46; Si 3.16 -0.82 1.41; Si 2.70 1.39 -1.95; Ni 1.61 -2.65 2.03; Ni -1.05 3.23 -1.50; Si 0.21 -2.07 -3.09; Si -2.28 -2.98 0.31; Si -2.52 2.91 0.23; Si -2.51 1.56 2.48; Ni -3.83 0.95 0.05; Ni -1.10 3.37 2.07; Si 2.84 1.51 2.59; Si 2.75 3.04 0.44; Si 0.19 -2.07 3.81; Si 0.19 0.30 -4.42; Si 3.08 -3.19 0.28; Si -2.49 -2.10 -3.24; Ni 1.57 2.13 -3.92; Si 2.90 -2.13 -3.21; Ni -3.85 -2.71 -1.46; Si 0.19 -4.62 -1.80; Si -2.49 -2.07 3.84; Si 0.17 0.41 5.02; Ni 4.31 -0.35 -2.60; Si 0.16 -4.48 2.39; Si 0.24 3.92 -3.25; Si -2.53 0.34 -4.41; Ni -3.72 -2.81 2.09; Ni 1.55 2.21 4.44; Ni -1.14 -5.10 0.18; Si 2.88 -2.04 3.87; Si 2.92 0.32 -4.36; Si -5.16 -0.81 -0.77; Si -0.02 5.21 -0.92; Ni 4.05 3.15 -1.48; Ni 4.18 -0.25 3.37; Si 0.48 5.20 1.42; Ni -5.15 -0.81 1.52; Ni 1.56 -1.47 -5.00; Si -2.42 -4.54 -1.83; Ni -1.14 -3.93 -3.67; Si 0.18 4.00 3.90; Si -2.51 0.37 5.00; Si -2.47 3.95 -3.14; Ni -3.86 2.13 -3.71; Ni 4.35 3.19 2.11; Si 2.95 -4.66 -1.80; Si -2.44 -4.69 2.41; Si 2.86 0.40 5.05; Si 2.87 3.95 -3.22; Ni -1.12 -3.91 4.26; Si 2.95 -4.50 2.47; Si -2.35 5.26 1.37; Ni 1.48 -1.40 5.64; Si 3.02 5.19 -0.78; Si -2.50 4.02 3.78; Si -5.27 -2.97 0.40; Si 5.58 1.50 -1.92; Ni -3.81 2.16 4.29; Ni 2.92 5.18 1.49; Si 2.93 4.01 3.74; Si 0.19 2.75 -5.62; Si 5.60 2.88 0.22; Si 5.66 1.33 2.45; Ni -1.17 0.95 -6.18; Si 0.19 -3.28 -5.47; Si -5.16 -2.12 -3.24; Ni 1.54 5.74 -2.51; Ni -3.84 -1.47 -5.05; Si -2.50 2.75 -5.51; Si -5.16 -2.03 3.73; Si -5.16 0.32 -4.37; Si 0.16 2.83 6.19; Ni 1.47 5.78 3.36; Si 0.20 -0.85 -6.79; Ni -1.13 4.55 -5.01; Si -2.46 -3.30 -5.51; Si 2.95 2.77 -5.58; Si 0.16 -3.25 6.13; Ni -1.18 1.02 6.79; Ni -3.85 -1.41 5.63; Si 2.91 -3.30 -5.50; Si 0.23 -5.71 -4.25; Si -5.23 -4.51 -1.81; Si -2.53 2.79 6.14; Si -5.18 0.41 5.02; Si -5.16 -4.50 2.56; Si -2.51 -0.82 -6.82; Si -2.48 -3.24 6.12; Ni -1.21 4.63 5.64; Si 2.91 2.84 6.18; Si 2.91 -0.84 -6.76; Si 0.17 -0.77 7.41; Si 5.53 3.94 -3.09; Si 2.87 -3.22 6.13; Si 0.22 -5.64 4.96; Ni 4.27 0.95 -6.14; Si -2.50 -5.68 -4.31; Si 5.30 5.22 1.43; Ni -1.15 -2.66 -7.29; Si 5.60 3.97 3.82; Si -2.52 -0.78 7.42; Si -2.49 -5.63 5.01; Si 2.88 -0.75 7.38; Ni 4.25 4.60 -4.99; Si 2.85 -5.63 4.96; Si 0.24 1.58 -7.91; Ni 1.55 -5.08 -6.07; Ni 4.25 1.04 6.81; Ni -6.33 -5.14 0.50; Ni 1.61 3.39 -7.33; Si -5.18 -3.31 -5.50; Si 5.58 2.77 -5.49; Ni -1.17 -2.61 7.90; Si 6.84 4.89 -0.37; Ni 4.26 4.63 5.62; Ni -6.52 -3.96 -3.68; Si -2.53 1.59 -7.93; Si 0.22 5.19 -6.77; Ni 1.53 -5.00 6.76; Si -5.17 -0.82 -6.80; Si 2.93 1.58 -7.94; Si -5.21 -3.21 6.13; Ni 1.57 -0.19 -8.57; Si 0.18 1.66 8.56; Ni -6.56 -3.88 4.31; Si 5.60 2.80 6.12; Ni 1.52 3.46 7.91; Ni -3.83 -5.07 -6.12; Si -5.17 -5.70 -4.33; Si -2.50 5.18 -6.77; Ni -3.86 3.38 -7.28; Si 2.91 5.21 -6.77; Si 0.20 -4.45 -7.88; Si 0.19 5.28 7.38; Si -2.51 1.64 8.57; Si -5.19 -0.77 7.41; Si -5.22 -5.62 5.04; Si 2.89 1.70 8.59; Ni -3.84 -4.98 6.80; Ni 1.54 -0.10 9.16; Ni 6.94 5.68 -2.48; Ni 4.20 -2.58 7.89; Si 0.18 -2.04 -9.17; Si -2.53 5.26 7.40; Si -2.52 -4.43 -7.93; Ni -3.88 -0.17 -8.64; Si 2.91 -4.46 -7.86; Si 2.89 5.26 7.40; Ni 6.91 5.80 3.12; Si 0.19 -4.38 8.56; Si -2.53 -2.01 -9.08; Si 2.91 -2.02 -9.03; Si 5.57 1.60 -7.95; Ni -1.09 2.22 -9.56; Si 0.21 -1.97 9.68; Si 0.21 4.02 -9.05; Ni -3.86 -0.13 9.21; Si -2.53 -4.35 8.62; Si 2.86 -4.37 8.55; Ni -6.49 -2.67 -7.27; Si 5.57 5.22 -6.77; Si 2.86 -1.93 9.66; Si -2.50 -1.98 9.76; Si -2.52 3.99 -9.17; Si 0.18 0.45 -10.34; Si 2.90 4.01 -9.14; Si 5.55 1.67 8.63; Ni 1.61 -3.81 -9.54; Ni -1.14 5.83 -8.56; Si -5.16 -4.45 -7.93; Si 0.16 4.10 9.67; Si -7.89 -5.74 -4.28; Si 5.57 5.25 7.42; Ni -1.16 2.27 10.36; Si -5.20 -2.03 -9.12; Si -2.48 4.05 9.68; Si 2.84 0.45 -10.41; Si -2.56 0.61 -10.48; Ni 4.25 2.20 -9.75; Ni -1.27 -1.26 -10.77; Si -5.19 -4.33 8.59; Ni -1.16 5.92 9.15; Si 2.85 4.09 9.77; Si 0.28 0.51 11.03; Ni 6.91 3.41 7.91; Ni 1.53 -3.76 10.36; Ni -3.84 -3.82 -9.75; Ni 4.20 5.86 -8.61; Si -5.23 -1.94 9.76; Si -2.55 0.48 11.00; Si 5.55 4.03 -9.07; Si 2.80 0.62 11.06; Ni 4.20 2.31 10.39; Ni -1.06 -1.27 11.37; Si -5.17 0.42 -10.47; Ni -3.88 -3.71 10.38; Ni 4.18 -1.39 -10.84; Ni 4.22 5.90 9.20; Si 0.14 -5.40 -10.47; Si -0.08 2.82 -11.47; Ni 0.16 -3.24 -11.40; Ni 1.49 4.63 -10.84; Si 5.58 4.05 9.76; Ni -2.53 2.79 -11.40; Si 2.87 -5.57 -10.34; Si -2.48 -5.60 -10.45; Si 2.74 2.73 -11.49; Si -2.22 -3.31 -11.46; Ni 4.13 -1.25 11.38; Si 2.62 -3.21 -11.47; Si 0.38 2.79 11.96; Si 0.14 -5.54 11.00; Si 5.59 0.57 11.05; Ni 1.44 4.77 11.38; Ni 1.39 1.06 -12.35; Si 0.04 -3.25 12.07; Si 0.26 -1.09 -12.48; Si -2.49 -5.45 11.05; Si -2.66 2.77 12.07; Si 3.08 -3.23 11.96; Si -5.25 -5.58 -10.40; Si 2.73 -0.91 -12.59; Si -2.52 -0.97 -12.64; Si -5.34 -3.29 -11.49; Si 5.86 2.72 -11.46; Ni -3.84 0.94 -12.67; Si -3.77 -2.96 12.49; Si -5.28 -5.40 11.06; Si 4.31 3.06 12.49; Si 0.03 5.11 -12.59; Ni 6.81 4.76 -10.77; Si -2.43 4.93 -12.48; Ni -1.15 -5.08 -12.67; Si -5.16 -0.98 -12.65; Si 2.92 5.05 -12.65; Ni 7.02 4.76 11.37; Si -7.80 -5.51 11.03; Si 5.56 5.06 -12.64; Ni -6.69 -4.96 -12.35"}, "run_times": ["relaxations with the learned potential PET-MAD, which propose the guest's sites, 3 runs (96 to 252 atoms): 83 to 1,259 s each on 16 vCPUs (AMD EPYC, Intel Xeon).", "r²SCAN relaxation, 3 runs (96 atoms): 52 to 560 s each on 8 vCPUs (AMD EPYC, Intel Xeon).", "r²SCAN single point, with a search for lower electronic states, in the DFT code, 2 runs (96 atoms): 416 to 860 s each on 8 vCPUs (AMD EPYC, Intel Xeon).", "PBEsol stresses of the perfect crystal, for its lattice, in the DFT code (3 atoms): 6 s on 16 vCPUs (AMD EPYC).", "PBEsol single point, with a search for lower electronic states, in the DFT code, 2 runs (96 atoms): 196 to 225 s each on 8 vCPUs (Intel Xeon).", "RPBE stresses of the perfect crystal, for its lattice, in the DFT code (3 atoms): 6 s on 16 vCPUs (AMD EPYC).", "RPBE single point, with a search for lower electronic states, in the DFT code, 2 runs (96 atoms): 199 to 258 s each on 8 vCPUs (AMD EPYC, Intel Xeon).", "r²SCAN relaxation, 8 runs (252 atoms): 16 to 40 s each on one H200.", "r²SCAN relaxation, 23 runs (252 atoms): 186 to 3,592 s each on 16 vCPUs (AMD EPYC, Intel Xeon).", "r²SCAN single point, with a search for lower electronic states, in the DFT code, 4 runs (252 atoms): 54 to 116 s each on one H200.", "r²SCAN single point, with a search for lower electronic states, in the DFT code, 6 runs (252 atoms): 887 to 1,099 s each on 32 vCPUs (AMD EPYC, Intel Xeon).", "PBEsol single point, with a search for lower electronic states, in the DFT code, 5 runs (252 atoms): 34 to 46 s each on one H200.", "RPBE single point, with a search for lower electronic states, in the DFT code, 5 runs (252 atoms): 35 to 55 s each on one H200."]}